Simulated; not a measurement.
{"formula": "YMn2Si3", "space_group": "Cmcm", "property": "Bader charges", "method": {"name": "r²SCAN, with Bader's analysis of the density", "program": "our DFT code", "known_error": "In our tests on over 100 crystals, our DFT code's and VASP's mean charges of an element differed by 0.01 e in the median, and by about 0.3 e at most, in perchlorates, where our DFT code's match a calculation with all the electrons."}, "notes": ["Sites are numbered by element in the order of the structure's list, and are given only where an element's atoms differ by 0.05 e or more.", "A Bader charge is not an oxidation state: in a salt it's usually smaller, and in an alloy it also counts how the atoms share the space.", "Our own script averages the atoms' charges, and gives any maximum of the density on a bond between two like atoms of a non-metal or metalloid to those atoms.", "Electrons between the atoms, as in an electride, count as an atom's unless the density has a maximum there.", "The remaining notes are on the crystal's structure and ground state.", "r²SCAN can give a metal moments that are too large, or that the real one lacks, and can choose the wrong order."], "caution": "The crystal's structure or ground state is in some doubt; see the notes after the results.", "values": {"mean_charges_e": {"Y": 1.66, "Mn": -0.03, "Si": -0.53}, "charges_of_unlike_sites_e": {"Si1": -0.4, "Si2": -0.6}, "mean_basin_volumes_Å3": {"Y": 15.6, "Mn": 12.4, "Si": 16.7}}, "structure": {"cell": {"a": 9.495, "b": 7.486, "c": 5.103}, "sites": [["Y", "4c", 0, 0.1728, 0.25], ["Mn", "8e", 0.2958, 0, 0], ["Si", "4c", 0, 0.5671, 0.25], ["Si", "8g", 0.1848, 0.7808, 0.25]], "relaxed_in": "r²SCAN", "starting_structure": "a calculated one from the Alexandria database"}, "ground_state": {"method": "r²SCAN", "program": "our DFT code", "energy_above_hull_meV_per_atom": 72, "magnetic_order": "antiferromagnetic"}, "notes_on_the_results": {"notes": ["The remaining notes are on the crystal's structure and ground state.", "In its magnetic order, a distortion shifts atoms by up to 0.03 Å, which is averaged out in the structure that is given."]}, "run_times": {"this_property": ["Our DFT code, r²SCAN single point with Bader charges (24 atoms, 240 k-points, spin-polarised): 1.7 min on 16 vCPUs (AMD EPYC)."]}}